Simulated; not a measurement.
{"formula": "Rb2TlTaO4", "space_group": "I-4", "property": "band gap", "method": {"name": "HSE06, without phonons or spin–orbit coupling, but for the values that name the coupling", "program": "dft", "known_error": "In our tests on 25 oxides of early transition metals to which it gave 2 to 4 eV, HSE06 missed the measured gap, mostly an edge of absorption, by 0.4 eV on average, and was usually too wide."}, "notes": ["HSE06's band edges were sought on its k-mesh, at points where the ground state's bands lie at or near their edges, and where its own levels pointed to a narrower gap. So a place that symmetry doesn't fix is usually taken from those bands, and is only rough.", "The change that spin–orbit coupling makes to the gap is from HSE06 made self-consistent with it.", "Coordinates of k are in the reciprocal axes of the conventional cell."], "values": {"band_gap_eV": 3.77, "gap_type": "indirect", "valence_top_at": "zone-boundary point k = (0.5, 0.5, 0.5)", "conduction_bottom_at": "near k = (0, 0, 0.54)", "least_direct_gap_eV": 3.97, "least_direct_gap_at": "near k = (0, 0, 0.48)", "band_gap_with_spin_orbit_eV": 3.61, "least_direct_gap_with_spin_orbit_eV": 3.86}, "structure": {"cell": {"a": 6.815, "c": 7.648}, "sites": [["Rb", "2a", 0, 0, 0], ["Rb", "2c", 0, 0.5, 0.25], ["Tl", "2b", 0, 0, 0.5], ["Ta", "2d", 0, 0.5, 0.75], ["O", "8g", 0.1521, 0.3364, 0.6106]], "relaxed_in": "r²SCAN", "starting_structure": "a calculated one from the Alexandria database"}, "ground_state": {"method": "r²SCAN", "program": "dft", "energy_above_hull_meV_per_atom": 71, "band_gap_eV": 3.1, "band_gap_with_spin_orbit_eV": 2.93, "magnetic_order": "none"}, "run_times": {"this_property": ["HSE06 single point with band energies, 2 runs (8 atoms, 3×3×3 k-mesh): 9 s (bands at 3 k-points) and 11 s (bands at 6 k-points) on 16 vCPUs (Intel Xeon).", "HSE06+SOC single point with band energies (8 atoms, 3×3×3 k-mesh, bands at 3 k-points): 88 s on 16 vCPUs (Intel Xeon).", "Together these used 29 vCPU-minutes."]}}